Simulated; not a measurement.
{"series": "The ions of MOCl4, in the gas", "what_changes": "the central atom, M", "about": "These values are gathered from the members' own records, and the series may have further members that aren't given here. A pair of members is compared in the methods that have both. The methods disagree on it if two put it in opposite orders, each by more than any stated margin, and it's otherwise too close to tell if one is within that margin. Signs are counted likewise. A percentage is null where the mean size is within the margin. Agreement between methods doesn't show that they're right.", "quantities": [{"quantity": "the vertical ionisation energy, in eV", "methods_and_checks": ["Single points in PySCF, in a triple-zeta basis with diffuse functions (quadruple zeta for CCSD(T)), on ωB97X-D3(BJ) structures, with a shared spin–orbit shift and, unless the value is vertical, zero-point energy. A member may never have been made. The check that follows covers only the members that are marked as within it. On 24 measured vertical ionisation energies of transition metals' compounds (d⁰ and d¹⁰ halides and oxides, metallocenes and two carbonyls), ωB97M-V is off by a mean of 0.22 eV (2.3%), which passes the limit of 5% that was set beforehand, as do its trends."], "members": [{"member": "CrOCl4", "note": "In ωB97M-V, CrOCl4⁺ at the neutral's structure is a mixture of spins (⟨S²⟩ is 1.74, against 0.75 for a pure doublet), and no energy is corrected for that. In ωB97M-V, CrOCl4 is a mixture of spins (⟨S²⟩ is 1.04, against 0.00 for a pure singlet), and no energy is corrected for that.", "ωB97M-V": 10.85, "PBE0-D3(BJ)": 10.58, "r²SCAN-D4": 10.36, "B2GP-PLYP-D3(BJ)": 11.22, "CCSD(T)": 10.78}, {"member": "MoOCl4", "ωB97M-V": 11.12, "PBE0-D3(BJ)": 10.69, "r²SCAN-D4": 10.43, "B2GP-PLYP-D3(BJ)": 10.93, "CCSD(T)": 10.9}, {"member": "WOCl4", "ωB97M-V": 11.24, "PBE0-D3(BJ)": 10.79, "r²SCAN-D4": 10.51, "B2GP-PLYP-D3(BJ)": 10.86, "CCSD(T)": 11.04}, {"member": "RuOCl4", "ωB97M-V": 10.88, "PBE0-D3(BJ)": 10.41, "r²SCAN-D4": 10.05, "B2GP-PLYP-D3(BJ)": 10.42, "CCSD(T)": 10.66}, {"member": "OsOCl4", "ωB97M-V": 10.56, "PBE0-D3(BJ)": 10.15, "r²SCAN-D4": 9.76, "B2GP-PLYP-D3(BJ)": 10.07, "CCSD(T)": 10.3}, {"member": "IrOCl4", "note": "In ωB97M-V, IrOCl4⁺ at the neutral's structure is a mixture of spins (⟨S²⟩ is 0.36, against 0.00 for a pure singlet), and no energy is corrected for that. The run of IrOCl4⁺ at the neutral's structure with spin–orbit coupling didn't converge in its own spin, so its values lack that shift.", "ωB97M-V": 10.64, "PBE0-D3(BJ)": 10.31, "r²SCAN-D4": 9.98, "B2GP-PLYP-D3(BJ)": 10.61, "CCSD(T)": 10.4}], "agreement": {"margin": 0.05, "all methods": {"on_each_member's_sign": {"agree": 6, "disagree": 0}, "on_each_pair's_order": {"agree": 10, "disagree": 4, "too_close_to_tell": 1}}, "PBE0-D3(BJ) against ωB97M-V": {"on_each_member's_sign": {"agree": 6, "disagree": 0}, "on_each_pair's_order": {"agree": 14, "disagree": 0, "too_close_to_tell": 1}, "mean_difference": -0.393, "mean_absolute_difference_as_percent_of_the_mean_size": 3.6, "mean_absolute_difference_in_changes_between_members_as_percent_of_their_mean_size": 28.3}, "r²SCAN-D4 against ωB97M-V": {"on_each_member's_sign": {"agree": 6, "disagree": 0}, "on_each_pair's_order": {"agree": 14, "disagree": 0, "too_close_to_tell": 1}, "mean_difference": -0.7, "mean_absolute_difference_as_percent_of_the_mean_size": 6.4, "mean_absolute_difference_in_changes_between_members_as_percent_of_their_mean_size": 44.4}, "B2GP-PLYP-D3(BJ) against ωB97M-V": {"on_each_member's_sign": {"agree": 6, "disagree": 0}, "on_each_pair's_order": {"agree": 10, "disagree": 4, "too_close_to_tell": 1}, "mean_difference": -0.197, "mean_absolute_difference_as_percent_of_the_mean_size": 2.9, "mean_absolute_difference_in_changes_between_members_as_percent_of_their_mean_size": 118.7}, "CCSD(T) against ωB97M-V": {"on_each_member's_sign": {"agree": 6, "disagree": 0}, "on_each_pair's_order": {"agree": 14, "disagree": 0, "too_close_to_tell": 1}, "mean_difference": -0.202, "mean_absolute_difference_as_percent_of_the_mean_size": 1.9, "mean_absolute_difference_in_changes_between_members_as_percent_of_their_mean_size": 22.0}}}, {"quantity": "the adiabatic ionisation energy, in eV", "methods_and_checks": ["Single points in PySCF, in a triple-zeta basis with diffuse functions (quadruple zeta for CCSD(T)), on ωB97X-D3(BJ) structures, with a shared spin–orbit shift and, unless the value is vertical, zero-point energy. A member may never have been made. Each ion has the lowest form that any start reached. Other isomers weren't searched for, and may lie lower. The check that follows covers only the members that are marked as within it. On 23 measured adiabatic ionisation energies of transition metals' compounds (small oxides, carbonyls, Cp compounds and three monofluorides), ωB97M-V is off by a mean of 0.22 eV (2.9%), which passes the limit of 5% that was set beforehand, as do its trends."], "members": [{"member": "CrOCl4", "note": "CrOCl4⁺ has 1 new Cl–Cl contact at a bonding distance (1.98 Å). So this value isn't comparable with an intact ion's. The double hybrid lies 0.70 eV outside the other functionals' range for this value. Either side may be wrong, as where one determinant describes a species badly. In ωB97M-V, CrOCl4 is a mixture of spins (⟨S²⟩ is 1.04, against 0.00 for a pure singlet), and no energy is corrected for that. Its own record has more doubts.", "ωB97M-V": 9.41, "PBE0-D3(BJ)": 9.52, "r²SCAN-D4": 9.62, "B2GP-PLYP-D3(BJ)": 10.32, "CCSD(T)": 9.49}, {"member": "MoOCl4", "ωB97M-V": 10.19, "PBE0-D3(BJ)": 10.06, "r²SCAN-D4": 10.06, "B2GP-PLYP-D3(BJ)": 10.11, "CCSD(T)": 10.2}, {"member": "WOCl4", "ωB97M-V": 10.39, "PBE0-D3(BJ)": 10.24, "r²SCAN-D4": 10.21, "B2GP-PLYP-D3(BJ)": 10.31, "CCSD(T)": 10.4}, {"member": "RuOCl4", "note": "RuOCl4⁺ has 1 new Cl–Cl contact at a bonding distance (1.98 Å). So this value isn't comparable with an intact ion's. In r²SCAN-D4 and B2GP-PLYP-D3(BJ) the adiabatic ionisation energy is above the vertical one, by up to 0.31 eV in electronic energy, which a method's own lowest structures and states couldn't give. These are single points on ωB97X-D3(BJ)'s, so at least one of the two values is poor there.", "ωB97M-V": 10.09, "PBE0-D3(BJ)": 10.13, "r²SCAN-D4": 10.31, "B2GP-PLYP-D3(BJ)": 10.69, "CCSD(T)": 10.41}, {"member": "OsOCl4", "ωB97M-V": 10.48, "PBE0-D3(BJ)": 10.07, "r²SCAN-D4": 9.7, "B2GP-PLYP-D3(BJ)": 10.02, "CCSD(T)": 10.25}, {"member": "IrOCl4", "note": "IrOCl4⁺ has 1 stretched or broken Ir–Cl bond (3.53 Å) and 1 new Cl–Cl contact at a bonding distance (1.97 Å). So this value isn't comparable with an intact ion's. The methods disagree on the form of IrOCl4⁺: another is lower in r²SCAN-D4 and B2GP-PLYP-D3(BJ), by up to 0.52 eV. In r²SCAN-D4 the adiabatic ionisation energy is above the vertical one, by up to 0.40 eV in electronic energy, which a method's own lowest structures and states couldn't give. These are single points on ωB97X-D3(BJ)'s, so at least one of the two values is poor there.", "ωB97M-V": 10.04, "PBE0-D3(BJ)": 10.16, "r²SCAN-D4": 10.37, "B2GP-PLYP-D3(BJ)": 10.02, "CCSD(T)": 10.09}], "agreement": {"margin": 0.05, "all methods": {"on_each_member's_sign": {"agree": 6, "disagree": 0}, "on_each_pair's_order": {"agree": 2, "disagree": 12, "too_close_to_tell": 1}}, "PBE0-D3(BJ) against ωB97M-V": {"on_each_member's_sign": {"agree": 6, "disagree": 0}, "on_each_pair's_order": {"agree": 8, "disagree": 5, "too_close_to_tell": 2}, "mean_difference": -0.07, "mean_absolute_difference_as_percent_of_the_mean_size": 1.6, "mean_absolute_difference_in_changes_between_members_as_percent_of_their_mean_size": 55.4}, "r²SCAN-D4 against ωB97M-V": {"on_each_member's_sign": {"agree": 6, "disagree": 0}, "on_each_pair's_order": {"agree": 6, "disagree": 8, "too_close_to_tell": 1}, "mean_difference": -0.055, "mean_absolute_difference_as_percent_of_the_mean_size": 3.1, "mean_absolute_difference_in_changes_between_members_as_percent_of_their_mean_size": 109.1}, "B2GP-PLYP-D3(BJ) against ωB97M-V": {"on_each_member's_sign": {"agree": 6, "disagree": 0}, "on_each_pair's_order": {"agree": 4, "disagree": 8, "too_close_to_tell": 3}, "mean_difference": 0.145, "mean_absolute_difference_as_percent_of_the_mean_size": 3.5, "mean_absolute_difference_in_changes_between_members_as_percent_of_their_mean_size": 137.7}, "CCSD(T) against ωB97M-V": {"on_each_member's_sign": {"agree": 6, "disagree": 0}, "on_each_pair's_order": {"agree": 9, "disagree": 3, "too_close_to_tell": 3}, "mean_difference": 0.04, "mean_absolute_difference_as_percent_of_the_mean_size": 1.2, "mean_absolute_difference_in_changes_between_members_as_percent_of_their_mean_size": 46.2}}}, {"quantity": "the adiabatic electron affinity, in eV", "methods_and_checks": ["Single points in PySCF, in a triple-zeta basis with diffuse functions (quadruple zeta for CCSD(T)), on ωB97X-D3(BJ) structures, with a shared spin–orbit shift and, unless the value is vertical, zero-point energy. A member may never have been made. Each ion has the lowest form that any start reached. Other isomers weren't searched for, and may lie lower. The check that follows covers only the members that are marked as within it. On 36 measured adiabatic electron affinities of transition metals' compounds (mostly oxides and carbonyls, with only two halides), ωB97M-V is off by a mean of 0.20 eV (9.8%), which passes the limit of 12% that was set beforehand, as do its trends."], "members": [{"member": "CrOCl4", "note": "In ωB97M-V, CrOCl4 is a mixture of spins (⟨S²⟩ is 1.04, against 0.00 for a pure singlet), and no energy is corrected for that. In the reference determinant of B2GP-PLYP-D3(BJ), CrOCl4⁻ is a mixture of spins (⟨S²⟩ is 1.19, against 0.75 for a pure doublet), which makes B2GP-PLYP-D3(BJ) less sure.", "ωB97M-V": 5.29, "PBE0-D3(BJ)": 5.08, "r²SCAN-D4": 5.01, "B2GP-PLYP-D3(BJ)": 5.18, "CCSD(T)": 5.32}, {"member": "MoOCl4", "ωB97M-V": 4.64, "PBE0-D3(BJ)": 4.33, "r²SCAN-D4": 4.06, "B2GP-PLYP-D3(BJ)": 4.19, "CCSD(T)": 4.45}, {"member": "WOCl4", "ωB97M-V": 3.85, "PBE0-D3(BJ)": 3.57, "r²SCAN-D4": 3.36, "B2GP-PLYP-D3(BJ)": 3.51, "CCSD(T)": 3.71}, {"member": "RuOCl4", "ωB97M-V": 4.71, "PBE0-D3(BJ)": 4.48, "r²SCAN-D4": 4.27, "B2GP-PLYP-D3(BJ)": 4.23, "CCSD(T)": 4.44}, {"member": "OsOCl4", "ωB97M-V": 3.99, "PBE0-D3(BJ)": 3.78, "r²SCAN-D4": 3.63, "B2GP-PLYP-D3(BJ)": 3.68, "CCSD(T)": 3.82}, {"member": "IrOCl4", "ωB97M-V": 4.78, "PBE0-D3(BJ)": 4.54, "r²SCAN-D4": 4.33, "B2GP-PLYP-D3(BJ)": 4.59, "CCSD(T)": 4.59}], "agreement": {"margin": 0.05, "all methods": {"on_each_member's_sign": {"agree": 6, "disagree": 0}, "on_each_pair's_order": {"agree": 14, "disagree": 0, "too_close_to_tell": 1}}, "PBE0-D3(BJ) against ωB97M-V": {"on_each_member's_sign": {"agree": 6, "disagree": 0}, "on_each_pair's_order": {"agree": 15, "disagree": 0}, "mean_difference": -0.247, "mean_absolute_difference_as_percent_of_the_mean_size": 5.4, "mean_absolute_difference_in_changes_between_members_as_percent_of_their_mean_size": 7.5}, "r²SCAN-D4 against ωB97M-V": {"on_each_member's_sign": {"agree": 6, "disagree": 0}, "on_each_pair's_order": {"agree": 15, "disagree": 0}, "mean_difference": -0.433, "mean_absolute_difference_as_percent_of_the_mean_size": 9.5, "mean_absolute_difference_in_changes_between_members_as_percent_of_their_mean_size": 19.7}, "B2GP-PLYP-D3(BJ) against ωB97M-V": {"on_each_member's_sign": {"agree": 6, "disagree": 0}, "on_each_pair's_order": {"agree": 14, "disagree": 0, "too_close_to_tell": 1}, "mean_difference": -0.313, "mean_absolute_difference_as_percent_of_the_mean_size": 6.9, "mean_absolute_difference_in_changes_between_members_as_percent_of_their_mean_size": 27.6}, "CCSD(T) against ωB97M-V": {"on_each_member's_sign": {"agree": 6, "disagree": 0}, "on_each_pair's_order": {"agree": 14, "disagree": 0, "too_close_to_tell": 1}, "mean_difference": -0.155, "mean_absolute_difference_as_percent_of_the_mean_size": 3.6, "mean_absolute_difference_in_changes_between_members_as_percent_of_their_mean_size": 17.3}}}, {"quantity": "the peak of the total cross section for ionisation by electrons, in Å²", "methods_and_checks": ["The binary-encounter-Bethe (BEB) model, on PySCF's Hartree–Fock orbitals with its threshold moved to DFT's ionisation energy, or on G₀W₀'s levels from ωB97X-D3(BJ). Both have core potentials beyond Ne. On 1 measured peak cross section of a transition metal's compound, BEB on Hartree–Fock's levels is off by 0.30 Å² (2.0%), but that is too few to judge."], "members": [{"member": "CrOCl4", "note": "In ωB97M-V, CrOCl4 is a mixture of spins (⟨S²⟩ is 1.04, against 0.00 for a pure singlet), and no energy is corrected for that.", "BEB on Hartree–Fock's levels": 15.3, "BEB on G₀W₀'s levels": 18.0}, {"member": "MoOCl4", "BEB on Hartree–Fock's levels": 16.2, "BEB on G₀W₀'s levels": 19.2}, {"member": "WOCl4", "BEB on Hartree–Fock's levels": 16.1, "BEB on G₀W₀'s levels": 19.0}, {"member": "RuOCl4", "BEB on Hartree–Fock's levels": 16.5, "BEB on G₀W₀'s levels": 19.7}, {"member": "OsOCl4", "BEB on Hartree–Fock's levels": 16.8, "BEB on G₀W₀'s levels": 19.9}, {"member": "IrOCl4", "BEB on Hartree–Fock's levels": 17.2, "BEB on G₀W₀'s levels": 20.1}], "agreement": {"BEB on G₀W₀'s levels against BEB on Hartree–Fock's levels": {"on_each_member's_sign": {"agree": 6, "disagree": 0}, "on_each_pair's_order": {"agree": 15, "disagree": 0}, "mean_difference": 2.97, "mean_absolute_difference_as_percent_of_the_mean_size": 18.1, "mean_absolute_difference_in_changes_between_members_as_percent_of_their_mean_size": 26.9}}}, {"quantity": "the mean static electronic polarisability, in Å³", "methods_and_checks": ["ωB97M-V without its VV10 term, in PySCF, with all electrons in x2c-TZVPPall and diffuse functions. The polarisability is the electronic part alone, from the dipole in small static fields. The check that follows covers only the members that are marked as within it. On 16 measured polarisabilities (of hydrides, halides, three metallocenes and OsO4), ωB97M-V is off by a mean of 0.31 Å³ (3.6%), which passes the limit of 6% that was set beforehand, as do its trends."], "members": [{"member": "CrOCl4", "note": "In ωB97M-V, CrOCl4 is a mixture of spins (⟨S²⟩ is 1.04, against 0.00 for a pure singlet), and no energy is corrected for that.", "ωB97M-V": 15.2}, {"member": "MoOCl4", "ωB97M-V": 16.2}, {"member": "WOCl4", "ωB97M-V": 15.6}, {"member": "RuOCl4", "ωB97M-V": 15.6}, {"member": "OsOCl4", "ωB97M-V": 15.2}, {"member": "IrOCl4", "ωB97M-V": 16.1}]}]}